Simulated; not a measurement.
{"formula": "Ba2Sr3Al5Sn", "space_group": "P-6m2", "property": "Mössbauer parameters", "of": {"nucleus": "119Sn"}, "method": {"name": "r²SCAN", "program": "dft", "known_error": "In our tests its isomer shifts missed 27 measured ones by 0.12 mm/s on average, and its splittings were typically a quarter off, and too large for tin(II)."}, "notes": ["The parameters are for atoms at rest. Velocities are for the γ ray of 23.87 keV. The splitting has the sign of eQVzz, for the excited level's tabulated quadrupole moment Q of −132 mb (Stone, IAEA, INDC(NDS)-0833, 2021).", "The isomer shift is against CaSnO₃ or SnO₂, from the density at the nucleus by a straight line that is fitted to the measured shifts of 27 sites. How well it ranks similar crystals hasn't been tested.", "Spin–orbit coupling is left out, which can move the gradients at and beside Sn. In our tests it moved some heavy elements' by next to nothing, and Bi's in Bi₂Se₃ by over half."], "structure": {"cell": {"a": 5.918, "c": 10.968}, "sites": [["Ba", "2g", 0, 0, 0.1972], ["Sr", "1c", "1/3", "2/3", 0], ["Sr", "2i", "2/3", "1/3", 0.3291], ["Al", "2h", "1/3", "2/3", 0.3163], ["Al", "3k", 0.1583, 0.8417, 0.5], ["Sn", "1e", "2/3", "1/3", 0]], "relaxed_in": "r²SCAN", "starting_structure": "a calculated one from the Open Quantum Materials Database"}, "values": {"sites": {"Sn": {"isomer_shift_mm_per_s": 1.89, "quadrupole_splitting_mm_per_s": -0.42, "Vzz_1e21_V_per_m2": 5.11, "asymmetry": 0, "Vzz_axis": "along c (towards a neighbouring Sr)"}}}, "ground_state": {"method": "r²SCAN", "program": "dft", "energy_above_hull_meV_per_atom": 0, "magnetic_order": "none"}, "notes_on_the_results": {"notes": ["By Löwdin's projections, Sn's valence shell holds 1.37 s and 3.22 p electrons, of which the p orbital along the axis of Vzz holds 1.02 electrons, and the two across it 1.10 each on average. These counts move charge from anions to cations, so they compare only between sites with like neighbours, and to about 0.03 electron. In our tests an imbalance of under 0.2 electron followed the gradient poorly. In a few test crystals an s electron was worth about +3.6 mm/s of shift, and a p electron −0.4."]}, "run_times": {"this_property": ["r²SCAN single point with electric field gradients (11 atoms, 726 k-points): 12 s on 16 vCPUs (AMD EPYC).", "r²SCAN single point with electric field gradients (11 atoms, 405 k-points): 21 s on 4 vCPUs (AMD EPYC).", "r²SCAN single point (11 atoms, 405 k-points): 27 s on 4 vCPUs (AMD EPYC).", "Together these used 6.4 vCPU-minutes."]}}